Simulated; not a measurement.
{"formula": "RbLiCu2(SO4)2(OH)·H2O", "space_group": "Cm", "property": "band gap", "method": {"name": "HSE06, without phonons or spin–orbit coupling", "program": "dft", "known_error": "In our tests on nine magnetic oxides of copper, HSE06's gap was always wider than the measured one, by 1.4 eV on average."}, "notes": ["The least direct gap is taken within one spin.", "HSE06's band edges were sought on its k-mesh, at points where the ground state's bands lie at or near their edges, and where its own levels pointed to a narrower gap. So a place that symmetry doesn't fix is usually taken from those bands, and is only rough.", "Coordinates of k are in the reciprocal axes of the conventional cell.", "The remaining notes are on the crystal's structure and ground state.", "r²SCAN binds monovalent Cu in oxides too weakly against divalent Cu and the metal, by about 0.1 eV for each Cu atom in our test against measurement. So it makes Cu₂O unstable against CuO and Cu, though the real one is stable.", "r²SCAN can choose the wrong magnetic order, or give one to a crystal that really has none."], "caution": "The crystal's structure or ground state is in some doubt; see the notes after the results.", "structure": {"cell": {"a": 9.704, "b": 6.274, "c": 7.657, "beta": 105.92}, "sites": [["Rb", "2a", -0.0042, 0, -0.0044], ["Li", "2a", 0.3309, 0, 0.7733], ["Cu", "4b", 0.1847, 0.2541, 0.4508], ["H", "2a", 0.0779, 0, 0.6272], ["H", "2a", 0.7091, 0, 0.1783], ["H", "2a", 0.8547, 0, 0.3269], ["S", "2a", 0.3808, 0, 0.2097], ["S", "2a", 0.5869, 0, 0.7658], ["O", "2a", 0.1603, 0, 0.5801], ["O", "2a", 0.2619, 0, 0.302], ["O", "2a", 0.3158, 0, 0.0117], ["O", "2a", 0.6793, 0, 0.6349], ["O", "2a", 0.6837, 0, 0.9511], ["O", "2a", 0.7521, 0, 0.3121], ["O", "4b", -0.0072, 0.3104, 0.7326], ["O", "4b", 0.4682, 0.1944, 0.265]], "relaxed_in": "r²SCAN", "starting_structure": "a calculated one from the Alexandria database"}, "values": {"band_gap_eV": 0.76, "gap_type": "indirect", "valence_top_at": "zone-boundary point k = (1, 0, 0)", "conduction_bottom_at": "near k = (0.03, 0.44, −0.49)", "least_direct_gap_eV": 0.82, "least_direct_gap_at": "near k = (0.01, 0.46, −0.48)", "sizes_of_the_largest_moments_within_atomic_spheres_μB": {"Cu": 0.4}}, "ground_state": {"method": "r²SCAN", "program": "dft", "energy_above_hull_meV_per_atom": 57, "band_gap_eV": 0.25, "magnetic_order": "ferromagnetic", "kind_of_order_is_decided_in_this_method": false}, "notes_on_the_results": {"notes": ["Both edges belong to the minority spin.", "The remaining notes are on the crystal's structure and ground state.", "Another structure of this formula, one from the Materials Project in space group P1, lies 13 meV per atom below the crystal.", "The magnetic order is undecided, since the lowest states are too close to rank with confidence."]}, "run_times": {"this_property": ["HSE06 single point with band energies, 3 runs (19 atoms, 30 k-points, spin-polarised): from 47 s (bands at 6 k-points) to 64 s (bands at 14 k-points) on 16 vCPUs (Intel Xeon), summing to 2.8 min.", "PBEsol+U single point, 2 runs (19 atoms, 16 k-points, spin-polarised): 12 s each on 4 vCPUs (Intel Xeon).", "PBEsol+U search for the lowest filling of the orbitals (19 atoms, 16 k-points, spin-polarised, light settings): 15 s on 4 vCPUs (Intel Xeon).", "Together these used 47 vCPU-minutes."]}}